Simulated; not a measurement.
{"formula": "Li2RuO3", "space_group": "C2/m", "property": "altermagnetism and spin splitting", "method": {"name": "r²SCAN", "program": "dft", "known_error": "Its classing of a given order agreed with a second analysis for all 137 antiferromagnets in our tests, so it is as sure as the calculated order and structure."}, "notes": ["These values belong to the calculated collinear order, which may well not be the real one, and another order would have others.", "The remaining notes are on the crystal's structure and ground state.", "Without a U, r²SCAN can turn an insulating oxide or halide with moments into a metal.", "r²SCAN can give a metal moments that are too large, or that the real one lacks, and can choose the wrong order."], "caution": "The crystal's structure or ground state is in some doubt; see the notes after the results.", "structure": {"cell": {"a": 5.156, "b": 8.304, "c": 5.193, "beta": 110.02}, "sites": [["Li", "2a", 0, 0, 0], ["Li", "2d", 0, 0.5, 0.5], ["Li", "4g", 0, 0.3327, 0], ["Ru", "4h", 0, 0.1486, 0.5], ["O", "4i", 0.2526, 0, 0.7653], ["O", "8j", 0.2544, 0.1739, 0.2782]], "relaxed_in": "r²SCAN", "starting_structure": "a calculated one from the Materials Project"}, "values": {"is_altermagnet": false, "largest_spin_moment_within_a_sphere_μB": 0.58}, "ground_state": {"method": "r²SCAN", "program": "dft", "energy_above_hull_meV_per_atom": 0, "magnetic_order": "antiferromagnetic", "kind_of_order_is_decided_in_this_method": false}, "notes_on_the_results": {"notes": ["In the calculated order, spins are parallel out to 5.16 Å, and opposed in all of the Ru–Ru pairs at 5.19 Å and in all at 5.22 Å. The real crystal's pattern can be another.", "It isn't an altermagnet, since a translation takes one spin's atoms to the other's, which makes the two spins' bands the same at every k-point. None of the orders that were searched is one.", "The remaining notes are on the crystal's structure and ground state.", "The magnetic order is undecided, since the lowest states are too close to rank with confidence.", "The ground state leaves out spin–orbit coupling, which is strong on Ru, and can change or remove the moments, and with them the order and any gap."]}}